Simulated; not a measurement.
{"formula": "NaScSi2O6", "space_group": "C2/c", "property": "electronic permittivity and Born charges", "method": {"name": "HSE06 perturbation theory, with the ions held, on the structure from r²SCAN", "program": "dft", "known_error": "In our tests of HSE06 on 19 crystals without moments, the electronic permittivity was typically 2% from the measured one, and at worst 35% too low."}, "notes": ["The indices and the reflectance, at normal incidence, hold well below the gap and above the vibrations, and the polarisability is by Clausius and Mossotti's relation. A single permittivity is a mean over directions, and the single index and the reflectance follow from the mean electronic permittivity. The principal indices are listed lowest first, and the birefringence is their spread.", "Tensors have x along a and y in the plane of a and b, and a Born tensor is that of the atom at its site's listed position, with a row for each direction of the field. An element's sites are numbered in the structure's order.", "The structure's stability wasn't tested in HSE06.", "The remaining notes are on the crystal's structure and ground state.", "The gap in r²SCAN is typically 20 to 30% too narrow, by our tests."], "structure": {"cell": {"a": 9.862, "b": 9.043, "c": 5.357, "beta": 107.41}, "sites": [["Na", "4e", 0, 0.1985, 0.25], ["Sc", "4e", 0, 0.6041, 0.25], ["Si", "8f", 0.2088, 0.0872, 0.7541], ["O", "8f", 0.1186, 0.4206, 0.1467], ["O", "8f", 0.1403, 0.2482, 0.6918], ["O", "8f", 0.1496, 0.0068, 0.9777]], "relaxed_in": "r²SCAN", "starting_structure": "a measured one from the Crystallography Open Database"}, "values": {"electronic_permittivity": 2.84, "refractive_index": 1.69, "principal_refractive_indices": [1.672, 1.691, 1.695], "birefringence": 0.023, "reflectance_below_the_gap": 0.065, "electronic_polarisability_Å3_per_formula_unit": 10.3, "electronic_permittivity_tensor": [[2.86, 0, 0.03], [0, 2.86, 0], [0.03, 0, 2.81]], "born_charges_e": [{"site": "Na", "mean": 1.11, "tensor": [[1.1, 0, -0.01], [0, 1.12, 0], [0.02, 0, 1.13]]}, {"site": "Sc", "mean": 3.67, "tensor": [[3.85, 0, 0.05], [0, 3.74, 0], [0, 0, 3.43]]}, {"site": "Si", "mean": 3.42, "tensor": [[3.32, -0.58, 0.04], [-0.28, 3.41, -0.14], [0.09, -0.05, 3.52]]}, {"site": "O1", "mean": -2.0, "tensor": [[-2.29, 0.4, -0.37], [0.34, -1.62, -0.26], [-0.31, -0.21, -2.09]]}, {"site": "O2", "mean": -1.97, "tensor": [[-2.0, 0.98, 0.01], [0.92, -2.54, 0.04], [-0.02, 0.07, -1.36]]}, {"site": "O3", "mean": -1.84, "tensor": [[-1.51, -0.26, 0.29], [-0.23, -1.68, 0.71], [0.24, 0.73, -2.35]]}]}, "measured": ["The measured refractive index is 1.715, for light polarised along b, on a single crystal (Ito and Frondel, American Mineralogist, 1968). In this crystal's measurements, a, b and c should be those of about 9.84, 9.05 and 5.35 Å. They haven't been renamed to suit the calculated cell, which may name its axes otherwise, as may the papers.", "An index that is measured with visible or near-infrared light lies above its long-wavelength limit, and the more so the nearer the light is to the gap.", "Measured: refractive index 1.683 (at 589 nm, least principal value, optical measurement)."], "ground_state": {"method": "r²SCAN", "program": "dft", "energy_above_hull_meV_per_atom": 0, "magnetic_order": "none"}, "run_times": {"this_property": ["HSE06 single point (20 atoms, 12 k-points): 8 s on 16 vCPUs (AMD EPYC).", "HSE06 DFPT permittivity and Born charges with their ground state (20 atoms, 12 k-points, further k-points of its own for the field's response): 39 s on 16 vCPUs (AMD EPYC).", "Together these used 13 vCPU-minutes."]}}